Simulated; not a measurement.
{"material": "amorphous SiO₂/largely crystalline HfO₂ with an oxide layer of 50% La and 50% Sc", "family": "dipole layers between amorphous silica and largely crystalline hafnia", "design": {"dopant": "La", "codopant": "Sc", "share": 50}, "added_cations_1e14_per_cm2": {"La": 3.63, "Sc": 3.63}, "method": "Learned potentials made this structure. NEP89 quenched the two films, and PET-MAD relaxed them, and then, with every mass set to 25 u, melted the middle of the stack at 5000 K, held it at 3200 K for 4.5 ps, cooled it to 1400 K in 9 ps and then to 100 K, and relaxed it. r²SCAN at 500 eV (PAW, Γ point, dipole correction) then relaxed it for up to 12 steps, towards 0.12 eV/Å. Atoms tagged 0 stayed where the potentials put them, and those tagged 2 moved as one body. The undoped stacks' and crystalline oxides' values were calculated beforehand in the DFT code, with the same PAW files. A threshold shift is the vacuum step of a blank, which is the same stack with a layer of HfO₂, less this stack's.", "check_against_measurements": "This method missed its check: for six elements, differences between mean shifts were 0.32 V off, where 0.25 was allowed and predicting no change gives 0.44. That supports a large change's direction, and not its size. The other quantities are unchecked. Measured with Sc alone, in other stacks: −0.05 V for a whole film of its oxide, with fixed charge taken out (Adachi et al., ECS Transactions 11(4), 157, 2007).", "limits": "There is no silicon channel, gate metal or fixed charge, and the layer was put at the interface by hand. The potentials have no explicit long-range electrostatics. PET-MAD's energies favour large dipoles more than r²SCAN's do, so it probably exaggerates differences between layers. The slab's free faces can set its gap. The melt's height is fixed by an assumed volume for each oxide, which the added thickness mostly repeats.", "note": "This is one small glass. Its step scatters from glass to glass by 0.6 to 1.2 V, depending on the layer, so only the mean of many is a prediction. A state's shares are as the DFT code divides it among the atoms, and another division would give other shares.", "zero_of_the_shifts": "The blank only adds HfO₂ to HfO₂, which should shift nothing, yet its vacuum step lies 0.26 ± 0.05 V from that of the stack with no layer, for an unknown cause. So the zero of these shifts is unsure by about that much, and those from the blank were mostly more negative than the measured ones.", "threshold_shift_of_all_cells_V": {"mean": -0.437, "standard_error": 0.065, "cells": 128, "mean_from_the_stack_with_no_layer": -0.172}, "r2SCAN": {"vacuum_step_hafnia_less_silica_eV": -1.666, "slab_gap_eV": 3.627, "highest_filled_state_shares": {"O": 0.95, "Si": 0.04, "Hf": 0.0, "Sc": 0.0, "La": 0.01}, "lowest_empty_state_shares": {"O": 0.39, "Si": 0.0, "Hf": 0.53, "Sc": 0.02, "La": 0.06}, "threshold_shift_V": -0.189, "largest_force_left_eV_per_angstrom": 0.258, "dopants": {"La": {"effective_coordination_number": 6.39, "oxygen_bond_angstrom": 2.496, "share_of_its_oxygens_on_Si": 0.36, "share_of_its_oxygens_on_Hf": 0.71}, "Sc": {"effective_coordination_number": 4.47, "oxygen_bond_angstrom": 2.055, "share_of_its_oxygens_on_Si": 0.33, "share_of_its_oxygens_on_Hf": 0.78}}, "Si_O_Si_bridges": 42, "oxygens_on_one_Si": 12, "O_O_bonds": 0}, "structure_from_the_learned_potentials": {"cell_angstrom": [10.5, 10.5, 29.0], "elements": "O O O O O O O O O O Si O O Si O Si O Si Si Si O O Si O Si Si O O O O O O O O O Si Si Si Si O O O O Si Si Si Si O O O O O O Si O Si Si Si O Si Si O O O Si O O O O O O O Hf O O Hf O O O Hf Hf O Hf O Hf Hf Hf Hf O Hf O O Hf O O O Hf Hf Hf O O O O O O O O O O O O Hf Hf O Hf Hf O O O Hf O O Hf O O O O O Hf O O O O O O Hf O O Hf O O O O Hf Sc La Sc O O O O O Sc La La O O Sc O O O O O La", "tags": "00000010100110011001011100111000000101111111001101010010101110101011111111121122221111221121212211222221111222121122121111112121212212212211222211111111111111111111", "positions_angstrom": [[5.554, 1.892, 6.192], [6.562, 4.452, 5.683], [10.26, 9.547, 7.629], [0.335, 1.472, 8.748], [4.855, 10.169, 7.556], [3.696, 0.195, 5.215], [0.307, 4.402, 9.964], [0.95, 10.071, 5.302], [5.146, 10.366, 14.978], [6.982, 8.707, 7.657], [5.445, 3.518, 6.486], [6.276, 8.178, 14.383], [5.082, 1.457, 11.204], [2.313, 3.588, 6.119], [0.058, 5.784, 7.894], [3.49, 7.321, 9.638], [4.389, 5.353, 13.458], [0.138, 5.9, 6.28], [1.889, 1.726, 8.351], [4.921, 9.111, 13.956], [4.656, 7.613, 8.461], [2.293, 6.353, 9.08], [7.606, 7.39, 13.77], [8.156, 3.721, 9.304], [2.177, 0.62, 5.676], [10.296, 10.442, 8.958], [3.622, 8.26, 14.31], [2.117, 10.038, 12.073], [9.368, 2.39, 11.174], [8.821, 9.131, 5.598], [3.919, 3.954, 6.028], [5.776, 3.847, 8.076], [0.394, 7.495, 5.93], [2.238, 0.575, 7.284], [6.264, 9.827, 5.416], [5.867, 0.026, 11.282], [7.304, 8.705, 6.044], [5.12, 2.865, 12.024], [0.702, 5.935, 9.384], [7.024, 6.245, 12.788], [8.962, 0.08, 9.873], [6.53, 5.58, 10.201], [3.153, 8.875, 9.968], [3.597, 5.311, 12.061], [7.601, 5.665, 6.126], [6.919, 4.729, 8.88], [8.868, 0.839, 11.326], [5.218, 9.57, 12.428], [7.612, 5.646, 7.748], [3.918, 6.545, 11.033], [9.173, 5.46, 5.679], [9.812, 0.378, 12.576], [2.057, 3.175, 7.667], [10.387, 9.056, 6.086], [0.8, 9.712, 9.979], [5.102, 0.3, 6.072], [7.2, 5.127, 11.64], [5.566, 8.991, 8.422], [2.012, 5.388, 12.51], [2.3, 10.174, 10.503], [9.35, 3.832, 10.414], [7.103, 7.134, 5.589], [6.544, 3.679, 11.913], [1.957, 2.213, 5.253], [1.068, 5.055, 13.789], [1.336, 4.87, 5.769], [5.879, 9.662, 9.898], [8.792, 4.909, 11.508], [3.962, 3.858, 11.395], [0.153, 7.016, 10.427], [2.638, 1.109, 9.714], [7.346, 0.517, 11.765], [9.609, 0.338, 18.987], [1.38, 7.249, 20.147], [8.442, 1.848, 20.153], [1.302, 7.272, 22.252], [5.313, 9.863, 19.408], [3.123, 1.449, 18.184], [8.301, 5.906, 23.728], [10.052, 4.607, 23.357], [4.804, 2.022, 22.255], [4.804, 5.903, 23.724], [10.014, 3.364, 19.766], [7.853, 9.951, 19.262], [0.953, 9.829, 16.617], [8.125, 3.184, 16.699], [6.55, 9.855, 23.354], [6.554, 4.61, 23.355], [1.277, 2.292, 20.158], [6.517, 4.635, 19.778], [6.55, 8.383, 21.962], [0.712, 4.877, 19.333], [1.301, 2.021, 22.256], [2.805, 4.274, 18.235], [1.3, 8.712, 23.777], [8.3, 0.654, 23.732], [3.01, 5.972, 19.449], [9.992, 6.505, 19.571], [10.05, 9.857, 23.355], [3.053, 3.132, 21.971], [10.052, 3.133, 21.969], [8.299, 8.712, 23.774], [4.805, 3.463, 23.782], [8.63, 4.799, 19.805], [6.916, 3.137, 18.483], [4.513, 4.533, 19.977], [9.433, 10.22, 17.092], [4.798, 0.653, 23.727], [10.052, 8.382, 21.965], [3.052, 8.384, 21.965], [2.952, 9.7, 16.822], [8.301, 7.271, 22.25], [4.853, 4.128, 14.978], [9.823, 7.007, 17.708], [4.801, 7.271, 22.25], [3.053, 4.607, 23.357], [2.952, 7.236, 17.96], [1.302, 5.902, 23.725], [9.618, 4.478, 16.41], [6.489, 1.048, 19.319], [0.916, 0.987, 15.483], [9.823, 2.274, 18.056], [3.198, 2.83, 19.554], [4.661, 7.345, 20.094], [8.302, 3.464, 23.782], [4.92, 1.971, 20.189], [10.049, 5.854, 21.77], [8.686, 8.414, 13.249], [8.302, 2.02, 22.257], [8.259, 7.439, 20.161], [1.301, 3.46, 23.785], [3.044, 0.605, 21.771], [0.869, 9.954, 18.728], [3.052, 5.856, 21.771], [10.047, 0.604, 21.772], [6.518, 8.191, 19.283], [4.801, 8.711, 23.778], [6.549, 0.605, 21.771], [10.062, 6.416, 15.829], [6.495, 6.106, 18.511], [1.299, 0.652, 23.729], [6.553, 5.855, 21.767], [6.554, 3.134, 21.968], [3.05, 9.858, 23.355], [2.977, 7.269, 15.913], [7.401, 10.057, 15.859], [4.203, 0.879, 16.511], [10.358, 6.125, 13.744], [0.848, 8.078, 15.667], [4.997, 2.667, 13.61], [6.693, 4.309, 15.845], [8.121, 6.796, 15.254], [10.211, 1.697, 14.056], [1.486, 3.25, 16.568], [3.069, 9.374, 19.385], [6.537, 8.351, 17.294], [0.7, 3.48, 13.996], [6.396, 6.475, 16.536], [6.169, 0.966, 17.286], [3.676, 2.805, 15.9], [8.552, 1.861, 15.285], [1.676, 5.472, 15.333], [4.582, 5.975, 16.03], [0.333, 8.367, 12.22]]}, "structure_after_r2SCAN": {"cell_angstrom": [10.5, 10.5, 29.0], "elements": "O O O O O O O O O O Si O O Si O Si O Si Si Si O O Si O Si Si O O O O O O O O O Si Si Si Si O O O O Si Si Si Si O O O O O O Si O Si Si Si O Si Si O O O Si O O O O O O O Hf O O Hf O O O Hf Hf O Hf O Hf Hf Hf Hf O Hf O O Hf O O O Hf Hf Hf O O O O O O O O O O O O Hf Hf O Hf Hf O O O Hf O O Hf O O O O O Hf O O O O O O Hf O O Hf O O O O Hf Sc La Sc O O O O O Sc La La O O Sc O O O O O La", "tags": "00000010100110011001011100111000000101111111001101010010101110101011111111121122221111221121212211222221111222121122121111112121212212212211222211111111111111111111", "positions_angstrom": [[5.554, 1.892, 6.192], [6.562, 4.452, 5.683], [10.26, 9.547, 7.629], [0.335, 1.472, 8.748], [4.855, 10.169, 7.556], [3.696, 0.195, 5.215], [0.291, 4.426, 9.981], [0.95, 10.071, 5.302], [5.07, 10.42, 14.749], [6.982, 8.707, 7.657], [5.445, 3.518, 6.486], [6.146, 8.189, 14.201], [5.053, 1.507, 11.071], [2.313, 3.588, 6.119], [0.058, 5.784, 7.894], [3.464, 7.375, 9.595], [4.336, 5.428, 13.303], [0.138, 5.9, 6.28], [1.889, 1.726, 8.351], [4.816, 9.151, 13.766], [4.656, 7.613, 8.461], [2.247, 6.405, 9.097], [7.502, 7.467, 13.578], [8.15, 3.709, 9.315], [2.177, 0.62, 5.676], [10.296, 10.442, 8.958], [3.516, 8.299, 14.068], [2.125, 10.125, 12.071], [9.387, 2.384, 11.202], [8.821, 9.131, 5.598], [3.919, 3.954, 6.028], [5.776, 3.847, 8.076], [0.394, 7.495, 5.93], [2.238, 0.575, 7.284], [6.264, 9.827, 5.416], [5.843, 0.09, 11.184], [7.304, 8.705, 6.044], [5.034, 2.895, 11.92], [0.662, 5.969, 9.388], [6.95, 6.257, 12.691], [8.925, 0.095, 9.813], [6.523, 5.588, 10.176], [3.143, 8.927, 9.939], [3.569, 5.366, 11.904], [7.601, 5.665, 6.126], [6.919, 4.729, 8.88], [8.83, 0.83, 11.264], [5.146, 9.609, 12.259], [7.612, 5.646, 7.748], [3.967, 6.61, 10.948], [9.173, 5.46, 5.679], [9.783, 0.315, 12.474], [2.057, 3.175, 7.667], [10.387, 9.056, 6.086], [0.796, 9.739, 9.993], [5.102, 0.3, 6.072], [7.164, 5.102, 11.604], [5.566, 8.991, 8.422], [1.982, 5.504, 12.306], [2.3, 10.219, 10.504], [9.346, 3.834, 10.42], [7.103, 7.134, 5.589], [6.484, 3.67, 11.881], [1.957, 2.213, 5.253], [1.007, 5.192, 13.559], [1.336, 4.87, 5.769], [5.927, 9.693, 9.846], [8.755, 4.865, 11.532], [3.919, 3.907, 11.251], [0.062, 7.051, 10.388], [2.639, 1.141, 9.711], [7.304, 0.58, 11.723], [9.576, 0.424, 18.539], [1.406, 7.168, 19.78], [8.462, 1.944, 19.792], [1.365, 7.43, 21.901], [5.345, 10.054, 18.986], [3.238, 1.591, 17.99], [8.364, 6.065, 23.376], [10.115, 4.766, 23.005], [4.867, 2.181, 21.904], [4.867, 6.062, 23.373], [9.952, 3.418, 19.387], [7.846, 10.078, 18.934], [0.93, 9.975, 16.219], [8.05, 3.276, 16.32], [6.613, 10.014, 23.003], [6.618, 4.769, 23.004], [1.311, 2.579, 19.803], [6.597, 4.804, 19.477], [6.613, 8.542, 21.611], [0.304, 4.865, 18.422], [1.364, 2.18, 21.905], [2.731, 4.557, 18.072], [1.364, 8.87, 23.426], [8.363, 0.812, 23.38], [3.22, 6.251, 19.137], [9.999, 6.532, 19.189], [10.113, 10.016, 23.004], [3.116, 3.291, 21.619], [10.115, 3.292, 21.617], [8.362, 8.871, 23.423], [4.868, 3.622, 23.43], [8.631, 4.882, 19.724], [6.991, 3.324, 18.166], [4.602, 4.714, 19.659], [9.389, 10.289, 16.677], [4.861, 0.812, 23.375], [10.115, 8.541, 21.614], [3.115, 8.543, 21.613], [2.903, 9.971, 16.5], [8.364, 7.43, 21.898], [4.764, 4.232, 14.812], [9.822, 7.284, 17.4], [4.864, 7.43, 21.899], [3.116, 4.766, 23.006], [3.005, 7.533, 17.656], [1.366, 6.061, 23.374], [9.481, 4.611, 16.029], [6.51, 1.223, 18.941], [0.864, 1.18, 15.195], [9.761, 2.334, 17.646], [3.259, 3.064, 19.262], [4.761, 7.537, 19.762], [8.366, 3.623, 23.43], [5.011, 2.184, 19.858], [10.112, 6.013, 21.418], [8.523, 8.54, 13.053], [8.365, 2.179, 21.905], [8.328, 7.572, 19.807], [1.364, 3.619, 23.433], [3.107, 0.764, 21.419], [0.847, 10.103, 18.338], [3.115, 6.015, 21.419], [10.11, 0.763, 21.42], [6.592, 8.37, 18.921], [4.864, 8.87, 23.427], [6.612, 0.764, 21.419], [9.993, 6.556, 15.584], [6.578, 6.264, 18.19], [1.362, 0.811, 23.378], [6.616, 6.014, 21.416], [6.618, 3.292, 21.616], [3.113, 10.017, 23.004], [2.895, 7.306, 15.644], [7.397, 10.219, 15.395], [4.173, 1.077, 16.197], [10.304, 6.264, 13.498], [0.788, 8.236, 15.258], [4.82, 2.685, 13.495], [6.625, 4.436, 15.539], [8.075, 6.917, 15.039], [10.207, 1.854, 13.727], [1.315, 3.452, 16.376], [3.091, 9.682, 18.993], [6.56, 8.516, 16.951], [0.666, 3.63, 13.769], [6.335, 6.636, 16.236], [6.26, 1.217, 16.882], [3.55, 2.993, 15.765], [8.52, 1.976, 14.886], [1.592, 5.613, 15.113], [4.494, 6.052, 15.861], [0.292, 8.436, 12.182]]}, "run_times": ["melt and quench of 2 cells with the learned potential PET-MAD, 64 runs (164 atoms): 2,180 to 5,998 s each on 4 vCPUs (AMD EPYC, Intel Xeon).", "r²SCAN relaxation, 128 runs (164 atoms): 141 to 934 s each on 16 vCPUs (AMD EPYC, Intel Xeon).", "HSE06 single point, 4 runs (164 atoms): 595 to 769 s each on 16 vCPUs (AMD EPYC, Intel Xeon)."]}